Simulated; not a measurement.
{"formula": "Mg3Fe3O8", "space_group": "R-3m", "property": "Bader charges", "method": {"name": "r²SCAN+U (U = 2.5 eV on Fe), with Bader's analysis of the density", "program": "our DFT code", "known_error": "In our tests on over 100 crystals, our DFT code's and VASP's mean charges of an element differed by 0.01 e in the median, and by about 0.3 e at most, in perchlorates, where our DFT code's match a calculation with all the electrons."}, "notes": ["Sites are numbered by element in the order of the structure's list, and are given only where an element's atoms differ by 0.05 e or more.", "A Bader charge is not an oxidation state: in a salt it's usually smaller, and in an alloy it also counts how the atoms share the space.", "Our own script averages the atoms' charges, and gives any maximum of the density on a bond between two like atoms of a non-metal or metalloid to those atoms.", "Electrons between the atoms, as in an electride, count as an atom's unless the density has a maximum there.", "The remaining notes are on the crystal's structure and ground state.", "r²SCAN+U can choose the wrong magnetic order, or give one to a crystal that really has none."], "caution": "The crystal's structure or ground state is in some doubt; see the notes after the results.", "structure": {"cell": {"a": 5.906, "c": 14.484}, "sites": [["Mg", "9d", 0.5, 0, 0.5], ["Fe", "3a", 0, 0, 0], ["Fe", "6c", 0, 0, 0.3689], ["O", "6c", 0, 0, 0.2421], ["O", "18h", 0.1555, 0.8445, 0.0801]], "relaxed_in": "r²SCAN+U (U = 2.5 eV on Fe)", "starting_structure": "a calculated one from the Alexandria database"}, "values": {"mean_charges_e": {"Mg": 1.75, "Fe": 1.88, "O": -1.36}, "charges_of_unlike_sites_e": {"Fe1": 1.94, "Fe2": 1.84, "O1": -1.46, "O2": -1.33}, "mean_basin_volumes_Å3": {"Mg": 4.4, "Fe": 8.7, "O": 13.3}}, "ground_state": {"method": "r²SCAN+U", "program": "our DFT code", "energy_above_hull_meV_per_atom": 52, "magnetic_order": "ferrimagnetic", "kind_of_order_is_decided_in_this_method": false}, "notes_on_the_results": {"notes": ["The remaining notes are on the crystal's structure and ground state.", "The magnetic order is undecided, since the lowest states are too close to rank with confidence.", "The crystal comes out as a metal with its U, which suits insulators: a U favours moments, and an order of charges or orbitals that would open a gap can be missed."]}, "run_times": {"this_property": ["Our DFT code, r²SCAN+U single point with Bader charges (14 atoms, 784 k-points, spin-polarised): 28 s on 16 vCPUs (AMD EPYC)."]}}